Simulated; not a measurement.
{"formula": "TiPdAl2", "space_group": "P4/mmm", "property": "Bader charges", "method": {"name": "r²SCAN, with Bader's analysis of the density", "program": "our DFT code", "known_error": "In our tests on over 100 crystals, our DFT code's and VASP's mean charges of an element differed by 0.01 e in the median, and by about 0.3 e at most, in perchlorates, where our DFT code's match a calculation with all the electrons."}, "notes": ["A Bader charge is not an oxidation state: in a salt it's usually smaller, and in an alloy it also counts how the atoms share the space.", "Our own script averages the atoms' charges, and gives any maximum of the density on a bond between two like atoms of a non-metal or metalloid to those atoms.", "Electrons between the atoms, as in an electride, count as an atom's unless the density has a maximum there."], "values": {"mean_charges_e": {"Ti": 0.78, "Pd": -1.88, "Al": 0.55}, "mean_basin_volumes_Å3": {"Ti": 13.1, "Pd": 22.0, "Al": 12.7}}, "structure": {"cell": {"a": 2.922, "c": 7.089}, "sites": [["Ti", "1a", 0, 0, 0], ["Pd", "1b", 0, 0, 0.5], ["Al", "2h", 0.5, 0.5, 0.2704]], "relaxed_in": "r²SCAN", "starting_structure": "a calculated one from the Alexandria database"}, "ground_state": {"method": "r²SCAN", "program": "our DFT code", "energy_above_hull_meV_per_atom": 11, "magnetic_order": "none"}, "run_times": {"this_property": ["Our DFT code, r²SCAN single point with Bader charges (4 atoms, 3,468 k-points): 12 s on 4 vCPUs (AMD EPYC)."]}}